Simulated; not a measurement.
{"film": "amorphous InGaZnO₄ (cooled at 270 K/ps)", "defect": "one F in place of an O", "series": "F atoms in place of O in amorphous InGaZnO₄ (cooled at 270 K/ps), from site to site", "method": "Plane-wave PAW DFT in our DFT code, at the one k-point (¼, ¼, ¼) and at the film's own fixed lattice. r²SCAN found the structures, with the middle of a smooth cutoff at 330 eV in the searches and then at 540 eV. HSE06, DD-PBE0 and HISS are single points at those structures, at 510 eV. DD-PBE0 has 1/ε∞ = 0.279 of exact exchange, by the film's calculated ε∞, and HISS is a double range-separated hybrid. An even number of electrons was relaxed without spin, and then tested for a lower magnetic state in r²SCAN, but not in the hybrids. \"HSE06, relaxed\" is no single point, but has each structure converged again in HSE06. At each charge DFT relaxed starting structures about the site. Where a first round of those gave a form of the wanted sort, with an even number of electrons, a learned potential proposed more. The lowest form of that sort was taken, which needn't be the lowest in the cell. Where hops were searched, it then settled, step by step, into any lower minimum that it reaches with its charge kept, either over less than 0.2 eV or, if that minimum is no hop away, by a way no higher than its lowest hop. The film wasn't annealed about it. At +1 it's the ion F⁻ at the chosen O's site, or within 2.5 Å of it. At −1, r²SCAN searched for a form that traps two further electrons on metals, of which one lies within 4.2 Å of that site or of the ion. Where there is none, or the level (+1/−1) lies over the conduction edge, it's a shallow donor as far as this search shows, and any such trap is at most metastable. Its starts had the ion at or beside its site, so that form and level are for an ion that has had no time to diffuse away. Parting into a neutral vacancy and a distant ion is often lower, and is estimated apart, where both were calculated. That adds the vacancy's formation energy to that of the added ion that is its cell's lowest in r²SCAN, with no interaction or barrier. Charge 0 wasn't searched, since all three traps of one electron that we tested gave it to the band in a larger cell. A formation energy has the Fermi level at the same method's conduction edge, counts F from ½F₂ and O from ½O₂ at rest, and has Kumagai and Oba's correction for a charge's images. A level (q/q′) is the Fermi level at which those charges' lowest forms tie. Unless they say otherwise, levels are counted from the same method's conduction edge in the perfect cell, with its atoms at rest, so a positive one is in the band. The valence edge is that cell's highest filled level, and a level under it means that the holes would rather be in the band. Two charges' forms may lie at different places, and what is calculated from both then includes the energy of that move. The edges are from a 2×2×2 mesh through Γ. Electrons that spread over more than a quarter of the atoms are the band's, and give no value. Atoms' charges and spins, lengths and harmonic wavenumbers are r²SCAN's, the last with all but the defect's own atoms held. A free energy adds the ideal gases, those atoms' modes and an O₂'s spin states, less the chosen O's three modes for each O of the film that those atoms include or replace, and no other change in the film's vibrations or edges. To see whether the glass itself had relaxed, each of r²SCAN's forms was undone and relaxed, which can miss a gain. A form one hop away wasn't, and may include one. It's the end of a hop that was recorded, and others may end lower. In, Ga and Zn count as bonded to O, F or N within 2.65, 2.35 and 2.5 Å, and to Cl within 0.35 more. Two anions are bonded within 2.1 Å, or 2.3 with Cl. A metal's count of O leaves out an added O₂. Its bond to O is broken or made if it passes that length by 0.15 Å on both sides. Coordinates are in Å from the middle of the defect's anions, or from the O that has most of a lone hole, as are a form's distances to the chosen site and to other forms. The film's change leaves out any atom that is added or taken out, with its bonds.", "film's_making": "The film is modelled by 8 cubic, periodic and stoichiometric cells of 168 atoms, with no surface and no hydrogen of their own. A learned potential cooled each from a melt, at 270 K/ps from 1,900 to 700 K, at no pressure. r²SCAN relaxed the cells to zero pressure, though a cube keeps a shear stress of about 1 GPa, and aged them: it put a vacancy (neutral, and +2) or a proton at each O, or a hydride beside each metal atom, relaxed, undid that and relaxed again, and kept any form that was over 0.04 eV lower with no O–O or metal–metal bond. A wider search can still find lower ones. A sputtered or ALD film isn't made so, and its structure may differ.", "known_errors": "At 30 sites of ten such defects in three compositions, r²SCAN's search was repeated with up to twice the starts and other random shakes. Of their 55 forms, 51 kept their energy within 0.05 eV. The other four differed by 0.3 to 0.5 eV (20 to 35% of r²SCAN's mean gap), two each way, so a search can miss a lower form. The two that fell were among the five traps beside F or Cl, so the level (+1/−1) may well be too high, there by 0.15 eV. In cells four times as large, relaxed again in r²SCAN at the lower cutoff and with no new search, 55 formation energies moved by 0.13 eV, and 39 levels by 0.12 (root mean squares; both about 9% of that gap). Those of charged added O, of two holes and of two trapped electrons moved by up to 0.5. At the same structures, 16 r²SCAN levels differed in VASP by 0.04 eV, and 47 formation energies by 0.08 (root mean squares; 3 and 6% of that gap). From each method's conduction edge, 27 two-electron levels of added O, and of N, F or Cl in an O's place, lay on average 0.60 eV higher in r²SCAN than in the RPA with G₀W₀'s edge, and 0.42 higher in HSE06 (20 and 14% of G₀W₀'s gap). DD-PBE0's and HISS's differed from the RPA's by 2 and 4% of it (root mean squares).", "lab_check": "No energy or level of this defect in an amorphous film was compared with a measurement, so those and their trends with composition are unchecked. In crystals, the enthalpies of making ZnF₂ and GaF₃ from their metals' oxides and F₂, with O₂ given off, were compared with measured ones, at 298 K and with r²SCAN's harmonic modes. HSE06's were 2.5% off (0.05 eV for each F; a root mean square), within our bar of 0.2 eV, r²SCAN's and DD-PBE0's 3%, and HISS's 6%. In crystalline In₂O₃ and ZnO, r²SCAN's search found no form that traps further electrons. That agrees with measured films of In₂O₃ and (Mg,Zn)O, in which F is a shallow donor, though most of their F gives no carrier. HSE06's gap of amorphous InGaZnO₄ is 21% under measured ones, and DD-PBE0's and HISS's are 8 to 9% over.", "cell": {"atoms": "In24 Ga24 Zn24 O96", "side_Å": 12.87, "film's_density_g/cm³": 5.75}, "site": "cell 4, site 79 (InGaZn2), an O that was chosen at random, apart from its cell's others", "that_O_in_the_perfect_film": {"its_metals_(and_how_many_O_each_has)": "Ga at 1.84 Å (4 O), Zn at 2.05 Å (4 O), In at 2.14 Å (6 O), Zn at 2.18 Å (4 O)", "Bader_charge_e": -1.32, "electron's_potential_energy_over_the_mean_at_O_eV": -0.22, "atoms_within_3.5_Å_of_it_xyz": "O 0.00 0.00 0.00; Ga 0.89 -1.14 1.14; Zn -1.47 -0.83 -1.17; In 0.77 1.17 -1.62; Zn -1.62 1.38 0.47; O -0.87 2.48 -0.97; O 1.45 0.02 2.46; O -1.02 0.34 -2.68; O -0.49 -2.27 1.71; O -3.03 0.15 -0.22; O 1.96 -2.39 0.23; O 1.60 -0.57 -2.75; O -1.45 1.80 2.35; O -1.68 -2.68 -0.99"}, "cell's_gap_eV": {"r²SCAN": 1.23, "HSE06": 2.37, "DD-PBE0": 3.34, "HISS": 3.25, "HSE06, relaxed": 2.43}, "calculated_static_permittivity_in_the_correction": 12.3, "charges": [{"charge": "+1", "starting_structures": "22", "it_is": "a fluoride ion", "its_anions": [{"atom": "F", "its_metals_(and_how_many_O_each_has)": "Ga at 1.91 Å (3 O), In at 2.24 Å (5 O), Zn at 2.34 Å (3 O)", "Bader_charge_e": -0.8}], "from_the_chosen_site_Å": 0.19, "film's_change": {"furthest_move": "Zn by 0.29 Å"}, "atoms_within_3.5_Å_xyz": "F 0.00 0.00 0.00; Ga 0.84 -1.16 1.27; In 0.65 1.32 -1.70; Zn -1.79 -0.71 -1.34; Zn -1.99 1.69 0.46; O 1.29 0.14 2.45; O -0.65 -2.14 1.70; O -0.98 2.55 -0.94; O -1.13 0.48 -2.68; O 1.83 -2.31 0.24; O 1.43 -0.46 -2.69; O -3.17 0.33 -0.27; O -1.83 -2.53 -0.97; O -1.63 1.92 2.31", "its_own_atoms'_wavenumbers_cm⁻¹": [442, 216, 182], "formation_energy_eV": {"r²SCAN": -0.61, "HSE06": -0.38, "DD-PBE0": 0.03, "HISS": 0.0, "HSE06, relaxed": -0.35}, "of_which_the_images'_correction_in_r²SCAN_eV": 0.12, "to_add_for_a_free_energy_eV": {"against": "1 bar of F₂ and 0.2 bar of O₂", "100 °C": -0.07}}, {"charge": "−1", "starting_structures": "44, of which 28 shared their charge with a band, or had no bond to hold it", "it_is": "a fluoride ion, with two electrons trapped near it", "its_anions": [{"atom": "F", "its_metals_(and_how_many_O_each_has)": "Ga at 1.92 Å (3 O), In at 2.22 Å (5 O), Zn at 2.25 Å (3 O)", "Bader_charge_e": -0.81}], "trapped_electrons": {"of_the_highest_filled_level": "In with 4 O has 30% (and gains 0.88 e), Ga with 4 O has 8% (and gains 0.20 e)", "closest_of_those_metals": "In–Ga at 2.87 Å, against 3.42 in the perfect film"}, "from_the_chosen_site_Å": 0.25, "film's_change": {"furthest_move": "O by 1.55 Å", "move_over_0.5_Å": "1 O and 1 Zn", "bonds_broken": "1 In–O", "bonds_made": "1 In–O"}, "atoms_within_3.5_Å_xyz": "F 0.00 0.00 0.00; Ga 0.83 -1.10 1.33; In 0.58 1.37 -1.65; Zn -1.80 -0.60 -1.21; O -0.69 -2.07 1.75; O 1.32 0.18 2.47; O 1.79 -2.29 0.30; O -1.18 0.52 -2.65; O 1.38 -0.42 -2.61; O -1.03 2.65 -0.97; Zn -2.33 2.06 0.30; O -1.86 -2.46 -0.94; O -3.22 0.39 -0.27; O 2.35 2.43 -0.90", "its_own_atoms'_wavenumbers_cm⁻¹": [436, 232, 180], "trapped_electrons'_Kohn–Sham_level_from_the_conduction_edge_eV": {"r²SCAN": -0.19, "HSE06": -0.71, "DD-PBE0": -1.56, "HISS": -1.16, "HSE06, relaxed": -0.83}, "formation_energy_eV": {"r²SCAN": 1.29, "HSE06": 1.2, "DD-PBE0": 0.83, "HISS": 1.1, "HSE06, relaxed": 1.16}, "of_which_the_images'_correction_in_r²SCAN_eV": 0.07, "to_add_for_a_free_energy_eV": {"against": "1 bar of F₂ and 0.2 bar of O₂", "100 °C": -0.07}}], "between_the_charges'_forms_in_r²SCAN_Å": {"+1 and −1": 0.1}, "levels_from_the_conduction_edge_eV": {"(+1/−1)": {"r²SCAN": 0.95, "HSE06": 0.79, "DD-PBE0": 0.4, "HISS": 0.55, "HSE06, relaxed": 0.76}}, "stablest_of_these_charges_at_the_conduction_edge,_before_any_hop": {"r²SCAN": "+1", "HSE06": "+1", "DD-PBE0": "+1", "HISS": "+1", "HSE06, relaxed": "+1"}, "those_methods_agree_on_it": true, "formation_energy_of_this_site's_bare_vacancy,_before_any_settling_elsewhere,_by_charge_eV": {"+2": {"r²SCAN": 4.88, "HSE06": 5.16, "DD-PBE0": 6.02, "HISS": 6.18, "HSE06, relaxed": 5.2}, "0": {"r²SCAN": 4.15, "HSE06": 3.97, "DD-PBE0": 4.05, "HISS": 4.45, "HSE06, relaxed": 3.96}}, "energy_of_filling_it_from_½F₂,_with_electrons_at_the_conduction_edge_eV": {"from charge 0 to +1": {"r²SCAN": -4.76, "HSE06": -4.36, "DD-PBE0": -4.02, "HISS": -4.46, "HSE06, relaxed": -4.32}, "from charge +2 to +1": {"r²SCAN": -5.49, "HSE06": -5.54, "DD-PBE0": -5.99, "HISS": -6.18, "HSE06, relaxed": -5.56}}, "if_it_parts_into_that_vacancy_and_a_distant_ion": {"added_ions_compared_in_this_cell": 2, "formation_energy_of_the_lowest_at_−1_eV": {"r²SCAN": -3.57, "HSE06": -3.62, "DD-PBE0": -4.1, "HISS": -4.35, "HSE06, relaxed": -3.65}, "its_sum_with_the_neutral_vacancy's_eV": {"r²SCAN": 0.58, "HSE06": 0.35, "DD-PBE0": -0.05, "HISS": 0.1, "HSE06, relaxed": 0.32}, "that_sum_over_the_searched_form_at_−1_eV": {"r²SCAN": -0.71, "HSE06": -0.84, "DD-PBE0": -0.88, "HISS": -0.99, "HSE06, relaxed": -0.84}, "level_(+1/−1)_with_that_sum,_from_the_conduction_edge_eV": {"r²SCAN": 0.6, "HSE06": 0.37, "DD-PBE0": -0.04, "HISS": 0.05, "HSE06, relaxed": 0.34}}, "repeats": [{"method": "r²SCAN in VASP 6.6.1, with its usual PAW potentials (In_d, Ga_d, Zn, O and F), at 600 eV and at the same k-point and structures. Where a filled level lies within 0.5 eV of the conduction edge, the lower of a singlet and a triplet is taken. A charged cell's PBEsol start warns of BRMIX, as it begins from neutral atoms. The gases, the alignment, the gap and the edge are VASP's own, the last two from a run at Γ alone.", "cell's_gap_eV": 1.2, "formation_energy_by_charge_eV": {"+1": -0.53, "−1": 1.32}, "level_(+1/−1)_from_the_conduction_edge_eV": 0.93}], "notes": ["At charge −1, in r²SCAN, the highest filled level lies over the conduction edge or within 0.3 eV of it, so in a larger cell the band may take its electrons.", "In r²SCAN, HSE06, DD-PBE0, HISS and relaxed HSE06 it's a shallow donor here, unless the ion can leave its site behind, and this form at −1 is at most metastable."], "note_on_the_runs": "A run of rough relaxations has up to four, with the time of all and the steps of the longest.", "run_times": ["rough r²SCAN relaxations of a search, in our DFT code, 22 runs (168 atoms): 78 to 3,081 s each on 4 vCPUs (AMD EPYC, Intel Xeon).", "relaxations with a learned potential, and not DFT (168 atoms): 7 s on one shared H100.", "r²SCAN relaxation and single point, in our DFT code, 2 runs (168 atoms): 258 to 353 s each on 8 vCPUs (Intel Xeon).", "single points in HSE06, DD-PBE0, HISS, with the search for lower states, in our DFT code, 2 runs (168 atoms): 42 to 46 s each on one H100.", "HSE06 relaxation and single point, in our DFT code, 2 runs (168 atoms): 23 to 24 s each on one H100.", "r²SCAN force constants by finite differences, in our DFT code, 3 runs (168 atoms): 219 to 640 s each on 8 vCPUs (AMD EPYC, Intel Xeon).", "the molecule F₂ in each method, with its modes, in our DFT code (2 atoms): 166 s on 8 vCPUs (AMD EPYC).", "the molecule O₂ in each method, in our DFT code (2 atoms): 69 s on one H200.", "rough r²SCAN relaxations of a search, in our DFT code (168 atoms): 53 s on 8 vCPUs (AMD EPYC).", "r²SCAN relaxation and single point, in our DFT code (168 atoms): 19 s on one H200.", "single points in HSE06, DD-PBE0, HISS, with the search for lower states, in our DFT code (168 atoms): 38 s on one H200.", "HSE06 relaxation and single point, in our DFT code (168 atoms): 20 s on one H200.", "single points in r²SCAN, HSE06, DD-PBE0, HISS, with the search for lower states, in our DFT code (168 atoms): 122 s on one H200.", "single points in HSE06, with the search for lower states, in our DFT code (168 atoms): 40 s on one H200."]}